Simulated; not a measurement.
{"formula": "Li2IrO4", "space_group": "C2/m", "property": "Bader charges", "method": {"name": "r²SCAN, with Bader's analysis of the density", "program": "our DFT code", "known_error": "In our tests on over 100 crystals, our DFT code's and VASP's mean charges of an element differed by 0.01 e in the median, and by about 0.3 e at most, in perchlorates, where our DFT code's match a calculation with all the electrons."}, "notes": ["Sites are numbered by element in the order of the structure's list, and are given only where an element's atoms differ by 0.05 e or more.", "A Bader charge is not an oxidation state: in a salt it's usually smaller, and in an alloy it also counts how the atoms share the space.", "Our own script averages the atoms' charges, and gives any maximum of the density on a bond between two like atoms of a non-metal or metalloid to those atoms.", "Electrons between the atoms, as in an electride, count as an atom's unless the density has a maximum there.", "The values leave out spin–orbit coupling.", "The remaining notes are on the crystal's structure and ground state.", "The ground state's two gaps alone don't show whether spin–orbit coupling has inverted the bands.", "Without a U, r²SCAN can turn an insulating oxide or halide with moments into a metal.", "The magnetic orders were compared without spin–orbit coupling, which is strong on Ir, and can change which is lowest.", "r²SCAN can give a metal moments that are too large, or that the real one lacks, and can choose the wrong order."], "caution": "The crystal's structure or ground state is in some doubt; see the notes after the results.", "values": {"mean_charges_e": {"Li": 0.9, "Ir": 2.25, "O": -1.01}, "charges_of_unlike_sites_e": {"O1": -1.05, "O2": -0.97}, "mean_basin_volumes_Å3": {"Li": 3.1, "Ir": 11.4, "O": 14.9}}, "structure": {"cell": {"a": 10.768, "b": 3.097, "c": 4.873, "beta": 107.99}, "sites": [["Li", "4i", 0.3335, 0, 0.4198], ["Ir", "2a", 0, 0, 0], ["O", "4i", 0.1418, 0, 0.3289], ["O", "4i", 0.4271, 0, 0.1498]], "relaxed_in": "r²SCAN", "starting_structure": "a calculated one from the Open Quantum Materials Database"}, "ground_state": {"method": "r²SCAN", "program": "our DFT code", "energy_above_hull_meV_per_atom": 57, "magnetic_order": "antiferromagnetic", "kind_of_order_is_decided_in_this_method": false}, "notes_on_the_results": {"notes": ["The remaining notes are on the crystal's structure and ground state.", "The magnetic order is undecided, since the lowest states are too close to rank with confidence."]}, "run_times": {"this_property": ["Our DFT code, r²SCAN single point with Bader charges (14 atoms, 576 k-points, spin-polarised): 37 s on 16 vCPUs (Intel Xeon)."]}}